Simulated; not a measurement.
{"formula": "GdB3O6", "space_group": "C2/c", "property": "infrared spectrum", "method": {"name": "r²SCAN, from the harmonic vibrations at Γ and the Born charges, with those charges from Berry phases, and with the electronic permittivity in HSE06", "program": "dft", "known_error": "In our tests of r²SCAN on 200 measured infrared and Raman lines of 41 crystals, half of the frequencies were within 1.6% and nine in ten within 7%, soft ones worst, but no intensity was compared with a measurement; none of those tests was on a magnet."}, "notes": ["In our tests HSE06's electronic permittivity was 5% below the measured one in MnO, and 7 to 25% below PBEsol+U's in four oxides.", "By symmetry, the optical modes are 14Ag + 16Bg, seen in Raman spectra alone; and 13Au + 14Bu, seen in infrared spectra alone.", "Only a few kinds of bond are examined in naming a mode's motion, so it may also stretch others.", "The lines are at their harmonic, transverse frequencies. Stability away from Γ wasn't calculated. Intensities are areas, averaged over directions and for a mole of the formula as it's written. A relative one has the largest as 100, and is null where symmetry forbids the line. Brackets give the direction of the field that is absorbed. Only the main shares of the kinetic energy are given.", "The remaining notes are on the crystal's structure and ground state.", "The gap in r²SCAN is typically 20 to 30% too narrow, by our tests.", "r²SCAN can choose the wrong magnetic order, or give one to a crystal that really has none."], "caution": "The crystal's structure or ground state is in some doubt; see the notes after the results.", "structure": {"cell": {"a": 9.686, "b": 8.031, "c": 6.251, "beta": 126.31}, "sites": [["Gd", "4e", 0, 0.2021, 0.25], ["B", "4e", 0, 0.7794, 0.25], ["B", "8f", 0.2255, 0.4354, 0.0879], ["O", "8f", 0.1014, 0.3136, -0.0048], ["O", "8f", 0.1048, 0.1106, 0.7079], ["O", "8f", 0.2009, 0.408, 0.5046]], "relaxed_in": "r²SCAN", "starting_structure": "a measured one from the Crystallography Open Database"}, "values": {"infrared_active_lines": 27, "strongest_line_cm-1": 1420, "its_intensity_km_per_mol": 2410, "total_intensity_km_per_mol": 10071, "highest_polar_longitudinal_frequency_cm-1": 1580, "lines": [{"frequency_cm-1": 99, "symmetry": "Bg", "relative_intensity": null, "raman_active": true, "kinetic_energy": "Gd 68%, O 29%"}, {"frequency_cm-1": 99, "symmetry": "Ag", "relative_intensity": null, "raman_active": true, "kinetic_energy": "Gd 84%"}, {"frequency_cm-1": 137, "symmetry": "Bg", "relative_intensity": null, "raman_active": true, "kinetic_energy": "Gd 70%, O 26%"}, {"frequency_cm-1": 140, "symmetry": "Bg", "relative_intensity": null, "raman_active": true, "kinetic_energy": "O 63%, Gd 35%"}, {"frequency_cm-1": 147, "symmetry": "Bu (⊥ b)", "relative_intensity": 4, "raman_active": false, "kinetic_energy": "O 54%, Gd 34%"}, {"frequency_cm-1": 173, "symmetry": "Ag", "relative_intensity": null, "raman_active": true, "kinetic_energy": "O 81%"}, {"frequency_cm-1": 178, "symmetry": "Au (∥ b)", "relative_intensity": 8, "raman_active": false, "kinetic_energy": "O 53%, Gd 33%"}, {"frequency_cm-1": 180, "symmetry": "Bu (⊥ b)", "relative_intensity": 11, "raman_active": false, "kinetic_energy": "Gd 44%, O 43%"}, {"frequency_cm-1": 181, "symmetry": "Bg", "relative_intensity": null, "raman_active": true, "kinetic_energy": "O 68%, Gd 21%"}, {"frequency_cm-1": 204, "symmetry": "Au (∥ b)", "relative_intensity": 3, "raman_active": false, "kinetic_energy": "O 82%"}, {"frequency_cm-1": 208, "symmetry": "Ag", "relative_intensity": null, "raman_active": true, "kinetic_energy": "O 92%"}, {"frequency_cm-1": 214, "symmetry": "Bu (⊥ b)", "relative_intensity": 5, "raman_active": false, "kinetic_energy": "O 85%"}, {"frequency_cm-1": 218, "symmetry": "Bg", "relative_intensity": null, "raman_active": true, "kinetic_energy": "O 90%"}, {"frequency_cm-1": 246, "symmetry": "Bu (⊥ b)", "relative_intensity": 2, "raman_active": false, "kinetic_energy": "O 94%"}, {"frequency_cm-1": 258, "symmetry": "Bg", "relative_intensity": null, "raman_active": true, "kinetic_energy": "O 82%"}, {"frequency_cm-1": 260, "symmetry": "Ag", "relative_intensity": null, "raman_active": true, "kinetic_energy": "O 87%"}, {"frequency_cm-1": 302, "symmetry": "Au (∥ b)", "relative_intensity": 0, "raman_active": false, "kinetic_energy": "O 99%"}, {"frequency_cm-1": 306, "symmetry": "Bu (⊥ b)", "relative_intensity": 0, "raman_active": false, "kinetic_energy": "O 92%"}, {"frequency_cm-1": 338, "symmetry": "Au (∥ b)", "relative_intensity": 0, "raman_active": false, "kinetic_energy": "O 87%"}, {"frequency_cm-1": 360, "symmetry": "Bg", "relative_intensity": null, "raman_active": true, "kinetic_energy": "O 88%"}, {"frequency_cm-1": 366, "symmetry": "Ag", "relative_intensity": null, "raman_active": true, "kinetic_energy": "O 80%, B 19%"}, {"frequency_cm-1": 370, "symmetry": "Au (∥ b)", "relative_intensity": 0, "raman_active": false, "kinetic_energy": "O 84%, B 16%"}, {"frequency_cm-1": 453, "symmetry": "Bg", "relative_intensity": null, "raman_active": true, "kinetic_energy": "O 62%, B 38%"}, {"frequency_cm-1": 495, "symmetry": "Bu (⊥ b)", "relative_intensity": 2, "raman_active": false, "kinetic_energy": "O 94%"}, {"frequency_cm-1": 519, "symmetry": "Bu (⊥ b)", "relative_intensity": 10, "raman_active": false, "kinetic_energy": "O 79%, B 21%"}, {"frequency_cm-1": 523, "symmetry": "Ag", "relative_intensity": null, "raman_active": true, "kinetic_energy": "O 65%, B 35%"}, {"frequency_cm-1": 532, "symmetry": "Ag", "relative_intensity": null, "raman_active": true, "kinetic_energy": "O 84%, B 16%"}, {"frequency_cm-1": 548, "symmetry": "Bg", "relative_intensity": null, "raman_active": true, "kinetic_energy": "O 80%, B 20%"}, {"frequency_cm-1": 549, "symmetry": "Ag", "relative_intensity": null, "raman_active": true, "kinetic_energy": "O 74%, B 26%"}, {"frequency_cm-1": 587, "symmetry": "Au (∥ b)", "relative_intensity": 3, "raman_active": false, "kinetic_energy": "O 76%, B 23%"}, {"frequency_cm-1": 612, "symmetry": "Bu (⊥ b)", "relative_intensity": 10, "raman_active": false, "kinetic_energy": "O 66%, B 34%"}, {"frequency_cm-1": 614, "symmetry": "Au (∥ b)", "relative_intensity": 0, "raman_active": false, "kinetic_energy": "O 94%"}, {"frequency_cm-1": 637, "symmetry": "Ag", "relative_intensity": null, "raman_active": true, "kinetic_energy": "O 73%, B 27%"}, {"frequency_cm-1": 668, "symmetry": "Bg", "relative_intensity": null, "raman_active": true, "kinetic_energy": "O 63%, B 37%"}, {"frequency_cm-1": 669, "symmetry": "Bu (⊥ b)", "relative_intensity": 8, "raman_active": false, "kinetic_energy": "B 74%, O 26%"}, {"frequency_cm-1": 754, "symmetry": "Ag", "relative_intensity": null, "raman_active": true, "kinetic_energy": "O 60%, B 40%"}, {"frequency_cm-1": 756, "symmetry": "Au (∥ b)", "relative_intensity": 0, "raman_active": false, "kinetic_energy": "B 56%, O 44%"}, {"frequency_cm-1": 768, "symmetry": "Bg", "relative_intensity": null, "raman_active": true, "kinetic_energy": "B 50%, O 50%"}, {"frequency_cm-1": 776, "symmetry": "Au (∥ b)", "relative_intensity": 5, "raman_active": false, "kinetic_energy": "O 65%, B 35%"}, {"frequency_cm-1": 812, "symmetry": "Au (∥ b)", "relative_intensity": 15, "raman_active": false, "kinetic_energy": "B 56%, O 44%"}, {"frequency_cm-1": 818, "symmetry": "Bg", "relative_intensity": null, "raman_active": true, "kinetic_energy": "B 59%, O 41%"}, {"frequency_cm-1": 885, "symmetry": "Bu (⊥ b)", "relative_intensity": 45, "raman_active": false, "kinetic_energy": "B 65%, O 35%", "motion": "stretches B–O"}, {"frequency_cm-1": 936, "symmetry": "Ag", "relative_intensity": null, "raman_active": true, "kinetic_energy": "B 57%, O 43%", "motion": "stretches B–O"}, {"frequency_cm-1": 937, "symmetry": "Bg", "relative_intensity": null, "raman_active": true, "kinetic_energy": "B 52%, O 48%", "motion": "stretches B–O"}, {"frequency_cm-1": 963, "symmetry": "Bu (⊥ b)", "relative_intensity": 39, "raman_active": false, "kinetic_energy": "O 59%, B 41%", "motion": "stretches B–O"}, {"frequency_cm-1": 1056, "symmetry": "Au (∥ b)", "relative_intensity": 42, "raman_active": false, "kinetic_energy": "O 65%, B 35%", "motion": "stretches B–O"}, {"frequency_cm-1": 1092, "symmetry": "Ag", "relative_intensity": null, "raman_active": true, "kinetic_energy": "O 96%", "motion": "stretches B–O"}, {"frequency_cm-1": 1106, "symmetry": "Bg", "relative_intensity": null, "raman_active": true, "kinetic_energy": "B 52%, O 48%", "motion": "stretches B–O"}, {"frequency_cm-1": 1111, "symmetry": "Bu (⊥ b)", "relative_intensity": 15, "raman_active": false, "kinetic_energy": "B 56%, O 44%", "motion": "stretches B–O"}, {"frequency_cm-1": 1170, "symmetry": "Bu (⊥ b)", "relative_intensity": 76, "raman_active": false, "kinetic_energy": "B 66%, O 34%", "motion": "stretches B–O"}, {"frequency_cm-1": 1197, "symmetry": "Ag", "relative_intensity": null, "raman_active": true, "kinetic_energy": "B 79%, O 21%", "motion": "stretches B–O"}, {"frequency_cm-1": 1217, "symmetry": "Bg", "relative_intensity": null, "raman_active": true, "kinetic_energy": "B 66%, O 34%", "motion": "stretches B–O"}, {"frequency_cm-1": 1300, "symmetry": "Au (∥ b)", "relative_intensity": 2, "raman_active": false, "kinetic_energy": "B 57%, O 43%", "motion": "stretches B–O"}, {"frequency_cm-1": 1400, "symmetry": "Bu (⊥ b)", "relative_intensity": 11, "raman_active": false, "kinetic_energy": "B 72%, O 28%", "motion": "stretches B–O"}, {"frequency_cm-1": 1420, "symmetry": "Au (∥ b)", "relative_intensity": 100, "raman_active": false, "kinetic_energy": "B 70%, O 30%", "motion": "stretches B–O"}, {"frequency_cm-1": 1429, "symmetry": "Ag", "relative_intensity": null, "raman_active": true, "kinetic_energy": "B 68%, O 32%", "motion": "stretches B–O"}, {"frequency_cm-1": 1440, "symmetry": "Bg", "relative_intensity": null, "raman_active": true, "kinetic_energy": "B 72%, O 28%", "motion": "stretches B–O"}]}, "ground_state": {"method": "r²SCAN", "program": "dft", "energy_above_hull_meV_per_atom": 2, "magnetic_order": "ferromagnetic", "kind_of_order_is_decided_in_this_method": false}, "notes_on_the_results": {"notes": ["The Born charges, as means over directions and each element's atoms, are 4.02 for Gd, 2.44 for B and −1.89 for O. A line's dipole needn't follow from the mean Born charges, since their principal values run from 1.00 to 3.25 for B and from −2.88 to −1.05 for O.", "The remaining notes are on the crystal's structure and ground state.", "The magnetic order is undecided, since the lowest states are too close to rank with confidence.", "The gap depends on the order: in r²SCAN and on the same k-points, another state, with opposed spins and no net moment, has a gap that is 0.08 eV wider."]}, "run_times": {"this_property": ["r²SCAN finite-difference Γ-point phonons with their ground state (20 atoms, 45 k-points, spin-polarised): 3.5 min on 16 vCPUs (AMD EPYC).", "r²SCAN single point with Berry-phase polarisation (20 atoms, 4×4×4 k-mesh, spin-polarised): 20 s on 4 vCPUs (AMD EPYC).", "r²SCAN single point with Berry-phase polarisation, 30 runs (20 atoms, 4×4×4 k-mesh, spin-polarised): 10 to 21 s each on 16 vCPUs (AMD EPYC), summing to 6.9 min.", "HSE06 single point (20 atoms, 16 k-points, spin-polarised): 16 s on 16 vCPUs (AMD EPYC).", "HSE06 DFPT permittivity and Born charges with their ground state (20 atoms, 16 k-points, further k-points of its own for the field's response, spin-polarised): 4.2 min on 16 vCPUs (AMD EPYC).", "Together these used 4.0 vCPU-hours."]}}